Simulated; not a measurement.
{"formula": "LaSc3Al4", "space_group": "Pmma", "property": "electric field gradients and quadrupole couplings", "method": {"name": "r²SCAN", "program": "dft", "known_error": "In our tests on 74 crystals, 83 quadrupole couplings of various elements lay typically 10% from the measured ones, and within 25% four times in five, though small ones can be far off."}, "notes": ["The gradients are for atoms at rest. Vzz is the tensor's principal value of largest size. A coupling is the size of eQVzz/h, for the isotope's tabulated quadrupole moment Q (Stone, IAEA, INDC(NDS)-0833, 2021). A site's number counts its element's sites in the structure's order."], "caution": "Some of these results are doubtful; see the notes after them.", "values": {"sites": {"La": {"Vzz_1e21_V_per_m2": 9.02, "asymmetry": 0.44, "isotope": "139La", "quadrupole_coupling_size_MHz": 44.9, "highest_NQR_line_MHz": 9.44}, "Sc1": {"Vzz_1e21_V_per_m2": -0.98, "asymmetry": 0.36, "isotope": "45Sc", "quadrupole_coupling_size_MHz": 5.21, "highest_NQR_line_MHz": 1.1}, "Sc2": {"Vzz_1e21_V_per_m2": -2.18, "asymmetry": 0.31, "isotope": "45Sc", "quadrupole_coupling_size_MHz": 11.6, "highest_NQR_line_MHz": 2.46}, "Sc3": {"Vzz_1e21_V_per_m2": -0.6, "asymmetry": 0.25, "isotope": "45Sc", "quadrupole_coupling_size_MHz": 3.19, "highest_NQR_line_MHz": 0.679}, "Al1": {"Vzz_1e21_V_per_m2": -2.3, "asymmetry": 0.58, "Vzz_axis": "at 90° to its shortest bond (to Al)", "isotope": "27Al", "quadrupole_coupling_size_MHz": 8.15, "highest_NQR_line_MHz": 2.31}, "Al2": {"Vzz_1e21_V_per_m2": 0.9, "asymmetry": 0.4, "Vzz_axis": "at 21° to its shortest bond (to Al)", "isotope": "27Al", "quadrupole_coupling_size_MHz": 3.18, "highest_NQR_line_MHz": 0.927}}}, "structure": {"cell": {"a": 9.884, "b": 6.617, "c": 5.234}, "sites": [["La", "2a", 0, 0, 0], ["Sc", "2b", 0, 0.5, 0], ["Sc", "2e", 0.25, 0, 0.4095], ["Sc", "2f", 0.25, 0.5, 0.3628], ["Al", "4h", 0, 0.2828, 0.5], ["Al", "4k", 0.25, 0.2832, 0.8566]], "relaxed_in": "r²SCAN", "starting_structure": "a calculated one from the Alexandria database"}, "ground_state": {"method": "r²SCAN", "program": "dft", "energy_above_hull_meV_per_atom": 72, "magnetic_order": "none"}, "notes_on_the_results": {"notes": ["By Löwdin's projections, Al1's p orbital along the axis of Vzz holds 0.95 electrons, and the two across it 0.74 each on average; Al2's p orbital along the axis of Vzz holds 0.76 electrons, and the two across it 0.83 each on average. These counts move charge from anions to cations, so they compare only between sites with like neighbours, and to about 0.03 electron. In our tests such counts followed large changes of a gradient, but not always those of about 10%.", "At La, Sc1, Sc2 and Sc3, a coarser mesh of k-points may change the gradient by up to a quarter, or by 0.04 × 10²¹ V/m² where it is small."]}, "run_times": {"this_property": ["r²SCAN single point with electric field gradients, 2 runs (16 atoms): 9 s (280 k-points) and 16 s (560 k-points) on 16 vCPUs (AMD EPYC).", "r²SCAN single point (16 atoms, 280 k-points): 14 s on 16 vCPUs (AMD EPYC).", "Together these used 10 vCPU-minutes."]}}